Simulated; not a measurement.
{"formula": "CaMnP2O7", "space_group": "P-1", "property": "orbital make-up of the electronic states", "method": {"name": "r²SCAN+U (U = 1.7 eV on Mn), with Löwdin's projections of the states", "program": "our DFT code", "known_error": "In our tests on eleven compounds of Cr to Ni, VASP's U, which acts on other orbitals than our DFT code's, gave the d states 1 to 9 points more of the valence edge, in one made the lowest empty state another band's, and moved the d states' centre up by up to 0.4 eV and the anion's p down by up to 0.6 in the five where those were compared, while another choice of orbitals often changes a share by 10 to 60% of itself."}, "notes": ["Our DFT code projects the states on free atoms' orbitals, made orthogonal by Löwdin's method, and our own script averages over energy, so counts and shares are approximate.", "A shell's centre is the mean energy of the middle 80% of its filled states, over all its element's atoms, and its marks are the means around their 10% and 90% points. Its count includes its share of the bonds, so a formally empty shell has one too.", "What a shell has below the lowest energy that is counted, as in the 2s bands of N, O and F, is left out, so its count can be short.", "Energies are from the valence-band top, and states are counted down to −12 eV. A shell may have gaps between its marks, so its centre is a mean and needn't be a level. Weight in a distant band can pull a mark far out, and the centre too.", "The U lowers the filled states of the shell that it acts on and raises the empty ones, so these figures depend on its size.", "The shares of the highest filled and the lowest empty state are means over any states that are degenerate with them. Those within 0.3 eV can differ, since a flatter band nearby can outweigh that state.", "The empty d shell of Ca is projected on for the shares, and not for the counts.", "The d shell of Ca is wide enough to take in part of the neighbours' states, so its weight in the filled states can be too high.", "The remaining notes are on the crystal's structure and ground state.", "In our tests on oxides of divalent Mn or Ni, the gap in r²SCAN with a U was mostly too narrow, by up to 1.8 eV.", "r²SCAN+U can choose the wrong magnetic order, or give one to a crystal that really has none."], "caution": "Some of these results are doubtful; see the notes after them.", "values": {"filled_shells": {"Mn 3d": {"electrons_per_atom": 5.2, "centre_eV": -1.85, "lower_mark_eV": -4.5, "upper_mark_eV": -0.1}, "P 3p": {"electrons_per_atom": 1.1, "centre_eV": -6.16, "lower_mark_eV": -9.7, "upper_mark_eV": -3.4}, "O 2p": {"electrons_per_atom": 5.1, "centre_eV": -3.82, "lower_mark_eV": -7.3, "upper_mark_eV": -1.5}}, "shares_within_0.3_eV_of_the_valence_band_top_percent": {"Mn 3d": 55, "O 2p": 40, "P 3p": 1, "the rest": 4}, "shares_within_0.3_eV_of_the_conduction_band_bottom_percent": {"Mn 3d": 7, "O 2p": 4, "Ca 3d": 4, "P 3p": 1, "the rest": 85}, "shares_of_the_highest_filled_state_percent": {"Mn 3d": 53, "O 2p": 42, "P 3p": 1, "the rest": 4}, "shares_of_the_lowest_empty_state_percent": {"Ca 3d": 3, "Mn 3d": 2, "O 2p": 2, "P 3p": 1, "the rest": 93}}, "structure": {"cell": {"a": 6.548, "b": 6.643, "c": 6.606, "alpha": 65.95, "beta": 83.13, "gamma": 87.22}, "sites": [["Ca", "2i", 0.1298, 0.3143, 0.2358], ["Mn", "2i", 0.3498, 0.7331, 0.3951], ["P", "2i", 0.1458, 0.2406, 0.7357], ["P", "2i", 0.3675, 0.8184, 0.8639], ["O", "2i", 0.02, 0.8086, 0.3823], ["O", "2i", 0.0672, 0.3574, 0.8821], ["O", "2i", 0.2364, 0.0162, 0.9017], ["O", "2i", 0.2539, 0.759, 0.7095], ["O", "2i", 0.3219, 0.3612, 0.5554], ["O", "2i", 0.3674, 0.644, 0.1005], ["O", "2i", 0.4192, 0.0859, 0.2425]], "relaxed_in": "r²SCAN+U (U = 1.7 eV on Mn)", "starting_structure": "a measured one from the Crystallography Open Database"}, "ground_state": {"method": "r²SCAN+U", "program": "our DFT code", "energy_above_hull_meV_per_atom": 0, "magnetic_order": "antiferromagnetic"}, "notes_on_the_results": {"notes": ["The rest of the states lies in shells that aren't named, such as most elements' outer s, or in no orbital, as between the atoms. At the conduction-band bottom it is so large that the named shells are a poor description. Most metals' empty p shells aren't projected on, so their neighbours' counts and shares take in part of that weight."]}, "run_times": {"this_property": ["Our DFT code, r²SCAN+U single point with density of states, 2 runs (44 atoms, 36 k-points, 378-point k-mesh for the density of states, spin-polarised): 2.2 to 3.0 min each on 16 vCPUs (AMD EPYC).", "Of these, the runs added for the analysis of the shells used 48 vCPU-minutes.", "Of these, the runs added for the analysis of the band edges used 36 vCPU-minutes."]}}